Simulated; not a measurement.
{"property": "hyperfine couplings of a paramagnetic defect, as ESR and ENDOR would see them", "host": "α-Al₂O₃", "formula": "Al2O3", "defect": "an interstitial N", "symbol": "N_i", "charge": 2, "spin_S": "1/2", "method": "Every coupling is calculated by DFT, and not measured, in the plane-wave PAW program VASP 6.6.1 (a patched build), with the tensors as in Szász, Hornos, Marsman and Gali (Phys. Rev. B 88, 075202). Each is under its method's name: the screened hybrid HSE06; DD-PBE0, an unscreened hybrid with a share of 1/ε∞ = 0.322 of exact exchange (with ε∞ from r²SCAN in our DFT code); the meta-GGA r²SCAN; or the GGA PBEsol. With less exact exchange a trapped carrier tends to spread further. The cell has 190 sites, on r²SCAN's lattice from our DFT code, with the Γ point alone, a cutoff of 400 eV and the PAW files Al_GW, N and O. The starting structure and the spin came from an earlier search over sites, shapes and spins, in r²SCAN and HSE06 in our DFT code. HSE06 relaxed it at that spin, aiming at forces under 0.05 eV/Å. Each method was then made self-consistent at that one structure and spin, from HSE06's orbitals. The contact term includes VASP's perturbative term for the core's polarisation at N and O, which VASP finds with a GGA's potential in every method. It leaves out the frozen core's polarisation at Al. The calculation is scalar-relativistic, with no spin–orbit coupling, and so has no g shift and no orbital term. It has no vibrations either. Nuclear spins, moments and abundances are from EasySpin's table, after Stone (IAEA INDC(NDS)-0658 and 0650).", "lab_check": "For nuclei other than transition-metal guests' own, the method passed its check against 73 measured couplings of 45 centres: HSE06's median error in a coupling's size was 7%, with 65 within 30%. DD-PBE0's was 7%, r²SCAN's 10% and PBEsol's 19%. HSE06's median error in 16 measured quadrupole couplings' sizes was 8%, and 58 of 71 centres had the point group of their source's model. Signs weren't checked, and many of the measured values were read from abstracts or from others' tables. Another 8 measured centres have no finished calculation.", "known_error": "In tests in HSE06 on a few centres, the largest coupling of the atom with the most spin changed by up to 7% in a cell twice as large (5 centres, in SiC, AlN, Si₃N₄ and HfO₂), by up to 3% with a higher cutoff and finer grids (9 centres), and by under 1% when relaxed further (10). In the first two of those tests, weaker couplings changed by up to 11% and 6%. All of those were at the Γ point. For five more centres in smaller cells of InGaZnO₄, In₂O₃ and ZnO, three of them at a mean-value point, the higher cutoff and finer grids changed none by over 4%. In narrower gaps the spin reaches further, and the errors are larger: for Se⁺ in Si, in PBEsol, 512 sites on a mesh changed the nearest Si's coupling by about 20%, and a weaker one by over a factor of two. Each PAW file was tested on a few small radicals or free ions, against all-electron X2C in PySCF in the same functional, with the coupling's operator by our own code. Each isotope below has VASP's error in a for the worst test with s-like spin, and for the worst with pure p or d spin, whose a comes from polarisation alone, where there was such a test. Those errors are percentages of the all-electron HSE06 value, and a positive one lies on the side away from zero. With p or d spin, much of r²SCAN's and PBEsol's difference from HSE06 in a is this error in the core's treatment, so b and the atoms' spins compare the functionals more fairly. The field gradients weren't tested in that way. Quadrupole couplings of B, Zn, Ga, Ge and In may be somewhat off. Searching 47 defects again, with three times the random moves, found a state that was over 0.1 eV lower at 5 of their 154 stable charges (3%), all in oxides.", "definitions": "Couplings are for H = S·A·I, with the state's whole spin S, and include the sign of the isotope's magnetic moment. The isotropic part a is the contact term. The axial part b is half of the dipolar principal value of largest size, so an axial tensor has a + 2b along its axis and a − b across it. At g = 2, 28.0 MHz splits a line by 1 mT. Vzz is the electric field gradient's principal value of largest size, and η is |Vxx − Vyy|/|Vzz|. In the methods other than HSE06, b and Vzz are from the principal values whose axes lie nearest to HSE06's. An atom's spin is the net spin, in electrons, of all the space that is nearer to it than to any other atom, so a vacancy's is shared among its neighbours. The parts by angular momentum are those within its PAW sphere, which misses much of a diffuse orbital and can take in some of a neighbour's. Places are in Å from the defect's middle. They and the axes are in the Cartesian frame of the primitive cell below. A small v is a vacancy.", "notes": ["The search met a lower state, at this charge or another, in which the host had rearranged further or another defect had formed. That state wasn't taken as a start.", "The quadrupole coupling of Al may be somewhat too small, through its PAW file."], "structure_in_HSE06": {"in_words": "One N lies between the sites, with 2 O at 1.33 to 1.37 Å and 1 Al at 1.92 Å. Of the host's other atoms, these have drawn apart: Al–O from 1.86 to 2.50 Å and O–Al from 1.97 to 2.72 Å.", "atoms_as_element_x_y_z_spin": ["N 0.00 0.00 0.00 0.68", "O 1.21 -0.19 0.51 0.10", "O 0.08 0.83 -1.08 0.07", "Al -1.04 -0.27 1.59 0.00", "O -1.79 1.22 0.71 0.03", "O 0.22 -1.70 -1.56 0.05", "Al 1.99 1.13 -0.69 0.00", "O -1.56 -1.79 0.69 0.01", "Al 1.76 -1.82 -0.31 0.01"]}, "spin_on_all_atoms_by_element": {"HSE06": {"Al": 0.03, "N": 0.68, "O": 0.29}, "DD-PBE0": {"Al": 0.02, "N": 0.7, "O": 0.28}, "r²SCAN": {"Al": 0.03, "N": 0.66, "O": 0.31}, "PBEsol": {"Al": 0.04, "N": 0.6, "O": 0.36}}, "isotopes": {"¹⁴N": {"I": "1", "γ/2π_MHz/T": 3.078, "Q_barn": 0.02044, "natural_abundance_percent": 99.632, "tests_on_radicals": {"with s-like spin": {"all_electron_a_in_HSE06_MHz": 127, "VASP's_error_percent": {"HSE06": 2, "r²SCAN": 13, "PBEsol": 5}}, "with pure p spin": {"all_electron_a_in_HSE06_MHz": 26.2, "VASP's_error_percent": {"HSE06": 6, "r²SCAN": 67, "PBEsol": 22}}, "VASP's_error_in_b_in_HSE06_percent": 3}}, "¹⁷O": {"I": "5/2", "γ/2π_MHz/T": -5.774, "Q_barn": -0.0256, "natural_abundance_percent": 0.038, "tests_on_radicals": {"with s-like spin": {"all_electron_a_in_HSE06_MHz": -275, "VASP's_error_percent": {"HSE06": 3, "r²SCAN": 15, "PBEsol": 6}}, "with pure p spin": {"all_electron_a_in_HSE06_MHz": -58.8, "VASP's_error_percent": {"HSE06": 5, "r²SCAN": 69, "PBEsol": 19}}, "VASP's_error_in_b_in_HSE06_percent": 2}}, "²⁷Al": {"I": "5/2", "γ/2π_MHz/T": 11.103, "Q_barn": 0.1466, "natural_abundance_percent": 100.0, "tests_on_radicals": {"with s-like spin": {"all_electron_a_in_HSE06_MHz": 640, "VASP's_error_percent": {"HSE06": -1, "r²SCAN": -5, "PBEsol": 0}}, "with pure p spin": {"all_electron_a_in_HSE06_MHz": -118, "VASP's_error_percent": {"HSE06": 4, "r²SCAN": 11, "PBEsol": -4}}, "VASP's_error_in_b_in_HSE06_percent": 0}}}, "about_the_shells": "No symmetry was imposed on the runs. The approximate point group has those of the crystal's operations that keep the nearby atoms within 0.07 Å (0.2 Å in a flexible network, if its bonds match), and the main spins and their couplings within 15%, in HSE06 or on a mesh if one was run. Spins and tensors are averaged over it, since the supercell and its k-point often have less symmetry than the defect. Where they split like nuclei by more than that, the group found is too low. A shell is the nuclei of one element that lie about as far from the defect's middle and whose principal values match within about 5% of the largest, by symmetry or by chance. Its values are their mean, and its place, neighbours and axis are those of one of them. Only the defect's own atoms, those with the most spin and the most strongly coupled are given, and none that lies nearly as close to the defect's image in the next cell. The values are for one frozen structure, whose spin can be gathered on fewer atoms than ESR finds. A real centre that hops or tunnels between like distortions shows their average, and one on another of the host's sites may differ.", "approximate_point_group": "C1", "shells": [{"nucleus": "¹⁴N", "count": 1, "role": "the defect's own and the one with the most spin in HSE06", "place_Å": "0.00 0.00 0.00", "neighbours": "2 O at 1.33 to 1.37 Å and 1 Al at 1.92 Å", "spin_on_each_atom": {"HSE06": 0.681, "DD-PBE0": 0.699, "r²SCAN": 0.663, "PBEsol": 0.605}, "spin_in_its_sphere_in_HSE06": {"s": 0.027, "p": 0.519}, "isotropic_a_MHz": {"HSE06": 52.8, "DD-PBE0": 57.7, "r²SCAN": 69.5, "PBEsol": 32.7}, "core's_part_of_a_in_HSE06_MHz": -43.4, "axial_b_MHz": {"HSE06": 44.0, "DD-PBE0": 45.0, "r²SCAN": 44.1, "PBEsol": 38.6}, "principal_values_in_HSE06_MHz": [141, 9.86, 7.77], "axis_of_b_in_HSE06": "-0.04 0.82 0.57", "quadrupole_coupling_eQVzz/h_MHz": {"HSE06": 5.28, "DD-PBE0": 5.27, "r²SCAN": 5.35, "PBEsol": 5.29}, "η_in_HSE06": 0.31}, {"nucleus": "¹⁷O", "count": 1, "place_Å": "1.21 -0.19 0.51", "from_the_nearest_atom_with_the_most_spin_Å": 1.33, "neighbours": "1 N at 1.33 Å and 3 Al at 1.90 to 2.13 Å", "spin_on_each_atom": {"HSE06": 0.1, "DD-PBE0": 0.097, "r²SCAN": 0.099, "PBEsol": 0.106}, "spin_in_its_sphere_in_HSE06": {"s": 0.001, "p": 0.073}, "isotropic_a_MHz": {"HSE06": -9.79, "DD-PBE0": -11.2, "r²SCAN": -17.7, "PBEsol": -3.75}, "core's_part_of_a_in_HSE06_MHz": 14.1, "axial_b_MHz": {"HSE06": -20.8, "DD-PBE0": -20.8, "r²SCAN": -20.2, "PBEsol": -20.3}, "principal_values_in_HSE06_MHz": [-51.5, 12.2, 9.96], "axis_of_b_in_HSE06": "-0.11 0.79 0.60", "quadrupole_coupling_eQVzz/h_MHz": {"HSE06": -11.3, "DD-PBE0": -11.5, "r²SCAN": -11.2, "PBEsol": -10.4}, "η_in_HSE06": 0.45}, {"nucleus": "¹⁷O", "count": 1, "place_Å": "0.08 0.83 -1.08", "from_the_nearest_atom_with_the_most_spin_Å": 1.37, "neighbours": "1 N at 1.37 Å and 3 Al at 1.97 to 2.15 Å", "spin_on_each_atom": {"HSE06": 0.073, "DD-PBE0": 0.071, "r²SCAN": 0.074, "PBEsol": 0.079}, "spin_in_its_sphere_in_HSE06": {"s": 0.001, "p": 0.05}, "isotropic_a_MHz": {"HSE06": -10.9, "DD-PBE0": -12.3, "r²SCAN": -16.5, "PBEsol": -4.92}, "core's_part_of_a_in_HSE06_MHz": 9.73, "axial_b_MHz": {"HSE06": -15.6, "DD-PBE0": -15.7, "r²SCAN": -15.0, "PBEsol": -15.0}, "principal_values_in_HSE06_MHz": [-42.2, 6.4, 3.14], "axis_of_b_in_HSE06": "-0.04 0.87 0.49", "quadrupole_coupling_eQVzz/h_MHz": {"HSE06": -12.5, "DD-PBE0": -12.7, "r²SCAN": -12.4, "PBEsol": -11.5}, "η_in_HSE06": 0.2}, {"nucleus": "²⁷Al", "count": 1, "place_Å": "1.76 -1.82 -0.31", "from_the_nearest_atom_with_the_most_spin_Å": 2.55, "neighbours": "6 O at 1.81 to 2.03 Å", "spin_on_each_atom": {"HSE06": 0.007, "DD-PBE0": 0.006, "r²SCAN": 0.007, "PBEsol": 0.009}, "spin_in_its_sphere_in_HSE06": {"s": 0.003, "p": 0.004, "d": 0.002}, "isotropic_a_MHz": {"HSE06": 27.7, "DD-PBE0": 26.6, "r²SCAN": 29.5, "PBEsol": 32.9}, "axial_b_MHz": {"HSE06": 2.68, "DD-PBE0": 2.62, "r²SCAN": 2.68, "PBEsol": 2.86}, "principal_values_in_HSE06_MHz": [33.1, 25.2, 24.8], "axis_of_b_in_HSE06": "-0.48 0.83 0.27", "quadrupole_coupling_eQVzz/h_MHz": {"HSE06": 4.08, "DD-PBE0": 4.1, "r²SCAN": 3.95, "PBEsol": 4.01}, "η_in_HSE06": 0.3}, {"nucleus": "¹⁷O", "count": 1, "place_Å": "0.22 -1.70 -1.56", "from_the_nearest_atom_with_the_most_spin_Å": 2.32, "neighbours": "4 Al at 1.87 to 2.00 Å", "spin_on_each_atom": {"HSE06": 0.049, "DD-PBE0": 0.046, "r²SCAN": 0.055, "PBEsol": 0.062}, "spin_in_its_sphere_in_HSE06": {"s": 0.002, "p": 0.042}, "isotropic_a_MHz": {"HSE06": -13.4, "DD-PBE0": -14.2, "r²SCAN": -15.8, "PBEsol": -10.0}, "core's_part_of_a_in_HSE06_MHz": 7.12, "axial_b_MHz": {"HSE06": -9.23, "DD-PBE0": -8.83, "r²SCAN": -10.2, "PBEsol": -10.6}, "principal_values_in_HSE06_MHz": [-31.9, -4.23, -4.17], "axis_of_b_in_HSE06": "-0.13 0.64 0.76", "quadrupole_coupling_eQVzz/h_MHz": {"HSE06": 2.47, "DD-PBE0": 2.52, "r²SCAN": 2.32, "PBEsol": 2.13}, "η_in_HSE06": 0.1}, {"nucleus": "¹⁷O", "count": 1, "place_Å": "-1.79 1.22 0.71", "from_the_nearest_atom_with_the_most_spin_Å": 2.28, "neighbours": "4 Al at 1.87 to 1.93 Å", "spin_on_each_atom": {"HSE06": 0.032, "DD-PBE0": 0.03, "r²SCAN": 0.037, "PBEsol": 0.043}, "spin_in_its_sphere_in_HSE06": {"s": 0.002, "p": 0.028}, "isotropic_a_MHz": {"HSE06": -10.8, "DD-PBE0": -11.3, "r²SCAN": -11.9, "PBEsol": -8.67}, "core's_part_of_a_in_HSE06_MHz": 4.66, "axial_b_MHz": {"HSE06": -6.28, "DD-PBE0": -5.92, "r²SCAN": -7.14, "PBEsol": -7.67}, "principal_values_in_HSE06_MHz": [-23.4, -4.67, -4.41], "axis_of_b_in_HSE06": "0.86 -0.50 -0.05", "quadrupole_coupling_eQVzz/h_MHz": {"HSE06": -2.63, "DD-PBE0": -2.66, "r²SCAN": -2.53, "PBEsol": -2.4}, "η_in_HSE06": 0.96}, {"nucleus": "²⁷Al", "count": 1, "place_Å": "-0.78 -0.39 -2.45", "from_the_nearest_atom_with_the_most_spin_Å": 2.6, "neighbours": "6 O at 1.84 to 2.03 Å", "spin_on_each_atom": {"HSE06": 0.005, "DD-PBE0": 0.005, "r²SCAN": 0.005, "PBEsol": 0.007}, "spin_in_its_sphere_in_HSE06": {"s": 0.002, "p": 0.002, "d": 0.001}, "isotropic_a_MHz": {"HSE06": 17.8, "DD-PBE0": 16.8, "r²SCAN": 19.0, "PBEsol": 22.0}, "axial_b_MHz": {"HSE06": 1.77, "DD-PBE0": 1.72, "r²SCAN": 1.79, "PBEsol": 1.92}, "principal_values_in_HSE06_MHz": [21.3, 16.1, 15.8], "axis_of_b_in_HSE06": "0.48 0.34 0.81", "quadrupole_coupling_eQVzz/h_MHz": {"HSE06": 4.97, "DD-PBE0": 5.03, "r²SCAN": 4.68, "PBEsol": 4.69}, "η_in_HSE06": 0.56}, {"nucleus": "²⁷Al", "count": 1, "place_Å": "1.66 1.20 2.06", "from_the_nearest_atom_with_the_most_spin_Å": 2.91, "neighbours": "6 O at 1.79 to 2.13 Å", "spin_on_each_atom": {"HSE06": 0.006, "DD-PBE0": 0.006, "r²SCAN": 0.006, "PBEsol": 0.007}, "spin_in_its_sphere_in_HSE06": {"s": 0.002, "p": 0.002, "d": 0.001}, "isotropic_a_MHz": {"HSE06": 13.3, "DD-PBE0": 12.7, "r²SCAN": 14.2, "PBEsol": 16.9}, "axial_b_MHz": {"HSE06": 1.82, "DD-PBE0": 1.79, "r²SCAN": 1.83, "PBEsol": 1.93}, "principal_values_in_HSE06_MHz": [16.9, 11.5, 11.4], "axis_of_b_in_HSE06": "0.41 0.48 0.77", "quadrupole_coupling_eQVzz/h_MHz": {"HSE06": 7.55, "DD-PBE0": 7.62, "r²SCAN": 7.23, "PBEsol": 7.23}, "η_in_HSE06": 0.5}], "agreement_between_methods": {"about": "Each is against HSE06. The overlap is 1 − Σ|s − s′|/Σ(|s| + |s′|) over all atoms, and is 1 where their spins are the same. The counts and the mean are over the shells above that have a principal value of 5 MHz or more in HSE06, and the mean is of the changes' sizes, in the principal value whose axis lies nearest to that of HSE06's largest.", "DD-PBE0": {"overlap_of_the_atoms'_spins": 0.98, "shells_with_the_same_sign_of_a": "8 of 8", "same_strongest_shell": true, "mean_change_in_the_largest_principal_value_percent": 3}, "r²SCAN": {"overlap_of_the_atoms'_spins": 0.98, "shells_with_the_same_sign_of_a": "8 of 8", "same_strongest_shell": true, "mean_change_in_the_largest_principal_value_percent": 10}, "PBEsol": {"overlap_of_the_atoms'_spins": 0.92, "shells_with_the_same_sign_of_a": "8 of 8", "same_strongest_shell": true, "mean_change_in_the_largest_principal_value_percent": 15}}, "host_crystal": {"space_group": "R-3c", "primitive_cell_Å": ["-4.7596 0.0000 0.0000", "2.3798 -4.1219 0.0000", "-2.3798 1.3740 4.3321"], "supercell_matrix": [[-2, -3, -1], [0, 2, -1], [3, 0, -1]], "nearest_image_Å": 12.7}, "run_times": ["a rough start in PBEsol or PBEsol+U, an HSE06 relaxation, and the couplings in HSE06 and then in the three other methods, in VASP (191 atoms): 5,145 s on 16 vCPUs (AMD EPYC)."]}